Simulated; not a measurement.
{"formula": "CaCuPuSe3", "space_group": "Cmcm", "property": "relaxed structure and formation energy", "method": {"name": "r²SCAN", "program": "dft", "known_error": "On compounds of Pa to Cm in our tests, with or without rVV10, it missed over 50 measured formation enthalpies by 0.07 to 0.08 eV per atom and 147 volumes by 2.2% on average."}, "notes": ["A learned potential took the relaxation's first steps, and DFT finished it. No distortion of lower symmetry was looked for, except any that an order of spins or orbitals brings, so the crystal may be unstable against one.", "The values with spin–orbit coupling rest on a further run, with no atom moved and the spins started along c. All the others leave it out. With Pa to Cm we haven't tested the coupling's effect on the formation energy against measurement, and it can differ much between functionals and between programs.", "The hull is built from a list of measured and predicted phases of these elements, in the same method. Most of those were relaxed by a learned potential and then loosely by DFT, which in a few left the potential's cell as it was.", "In our tests the cohesive energies of 22 transition metals missed by 0.4 eV per atom on average, and a compound carries its elements' errors in proportion.", "In our tests the cohesive energies of Th to Cm missed by up to 1 eV per atom.", "The density takes Pu's mass number as 244.", "A label such as Se1 counts that element's sites, in the structure's order.", "Our list of phases has no other structure of this formula, so none was compared.", "A partly filled 5f shell has several states in r²SCAN, and a calculation can end in one that is up to 0.1 eV per atom above the lowest, with another gap and another ranking of the magnetic orders.", "The moments on plutonium are the spins alone, without the orbital moment, which opposes the spin and is usually as large or larger. The real moments on plutonium, and their order, may be quite different, or they may vanish. With five 5f electrons plutonium's real moment is about 1 μB at most, and with six it is zero, so a larger spin here doesn't mean a larger real moment.", "Plutonium has no stable isotope, so this crystal is radioactive.", "r²SCAN can choose the wrong magnetic order, or give one to a crystal that really has none."], "caution": "Some of these results are doubtful; see the notes after them.", "structure": {"cell": {"a": 4.032, "b": 13.212, "c": 10.901}, "sites": [["Ca", "4c", 0, 0.2436, 0.25], ["Cu", "4c", 0, 0.5252, 0.25], ["Pu", "4a", 0, 0, 0], ["Se", "4c", 0, 0.9129, 0.25], ["Se", "8f", 0, 0.3562, 0.5794]], "relaxed_in": "r²SCAN", "before_relaxation": {"source": "a calculated one from the Alexandria database", "space_group": "Cmcm", "cell": {"a": 4.054, "b": 13.184, "c": 10.8}, "sites": [["Ca", "4c", 0, 0.2432, 0.25], ["Cu", "4c", 0, 0.5239, 0.25], ["Pu", "4a", 0, 0, 0], ["Se", "4c", 0, 0.9133, 0.25], ["Se", "8f", 0, 0.3566, 0.5766]]}}, "values": {"formation_energy_eV_per_atom": -1.615, "energy_above_hull_meV_per_atom": null, "cohesive_energy_eV_per_atom": 4.42, "band_gap_eV": 0.44, "gap_is_direct": false, "least_direct_gap_eV": 0.6, "density_g_per_cm3": 6.69, "volume_Å3_per_atom": 24.2, "magnetic_order": "ferromagnetic", "kind_of_order_is_decided_in_this_method": false, "net_moment_μB_per_formula_unit": 5.0, "formation_energy_with_spin_orbit_eV_per_atom": -1.598, "band_gap_with_spin_orbit_eV": 0.49, "dimensions_of_bonding": 3, "is_polar": false, "nearest_neighbours_Å": {"Cu–Se": 2.43, "Pu–Se": 2.9, "Ca–Se": 3.01}, "neighbours": {"Ca": "6 Se (2 at 3.01 and 4 at 3.04 Å) [CaSe₆ trigonal prism]", "Cu": "4 Se (2 at 2.43 and 2 at 2.50 Å) [CuSe₄ tetrahedron, angles 100 to 112°]", "Pu": "6 Se (4 at 2.90 and 2 at 2.96 Å) [PuSe₆ octahedron]", "Se1": "2 Cu at 2.50 Å (107° apart), 2 Pu at 2.96 Å and 2 Ca at 3.01 Å", "Se2": "1 Cu at 2.43 Å, 2 Pu at 2.90 Å and 2 Ca at 3.04 Å"}, "shortest_distances_of_other_pairs_Å": {"Cu–Pu": 3.41, "Ca–Cu": 3.52}, "lowest_mixture_of_other_formulas": null, "energy_above_that_mixture_meV_per_atom": null}, "notes_on_the_results": {"notes": ["Through its 6 Se, Ca shares faces with 2 Ca, edges with 3 Cu and 2 Pu, and corners with 2 Cu and 8 Pu. Through its 4 Se, Cu shares edges with 3 Ca and 4 Pu, and corners with 2 Ca and 2 Cu (Cu–Se–Cu 107°). Through its 6 Se, Pu shares edges with 2 Ca, 4 Cu and 2 Pu, and corners with 8 Ca and 2 Pu (Pu–Se–Pu 134°).", "The formation energy is relative to fcc Ca, fcc Cu, distorted δ-Pu (not its usual form, antiferromagnetic in r²SCAN, unlike the real metal) and trigonal Se.", "The magnetic order is undecided, since the lowest states are too close to rank with confidence.", "The magnetic order is in doubt, since the runs that ranked the orders may have filled the orbitals differently.", "The band gap is indirect, from Γ to a point near k = (0.43, 0, 0). Both edges of the gap belong to the majority spin. The least direct gap within one spin lies at the zone-boundary point k = (0, 1, 0). r²SCAN puts the filled 5f levels of plutonium too high and the empty ones too low, so the real gap may be much wider than r²SCAN's. Here k is in the reciprocal axes of the conventional cell.", "Spin–orbit coupling changes the gap by at most a third, and on average narrows the direct gaps by under a third of the least one, so the bands are taken not to be inverted by it.", "A run with spin–orbit coupling can settle in several states, so it was started both afresh and from the saved density of a run without the coupling. The start from the density gives the values with the coupling, since it ended 24 meV per Pu atom below the fresh start, which had a gap of 0.37 eV. These starts can't rule out a still lower state. Each run that read the density was on the DFT code, and its time includes a repeat of the run that saved it."]}, "run_times": {"relaxation_and_ground_state": ["The learned potential PET-OMat, first guess at the structure, which DFT may not use (12 atoms): 15 s on 4 vCPUs (AMD EPYC).", "r²SCAN single point, 3 runs (12 atoms, spin-polarised): from 3.6 min (96 k-points, light settings) to 14 min (48 k-points) on 4 vCPUs (Intel Xeon), summing to 24 min.", "r²SCAN single point, 13 runs (spin-polarised): from 2.1 min (24 atoms, 48 k-points, light settings) to 13 min (24 atoms, 40 k-points, light settings) on 16 vCPUs, summing to 96 min.", "r²SCAN relaxation, with its SCF unconverged, 2 runs (spin-polarised): 2.3 min (12 atoms, 80 k-points) and 2.8 min (24 atoms, 40 k-points) on 16 vCPUs (Intel Xeon).", "r²SCAN relaxation, 2 runs (spin-polarised): 4.4 min (24 atoms, 40 k-points, 2 steps) and 11 min (12 atoms, 80 k-points, 7 steps) on 16 vCPUs.", "r²SCAN single point, with its SCF unconverged (24 atoms, 40 k-points, spin-polarised, light settings): 2.2 min on 16 vCPUs (AMD EPYC).", "r²SCAN single point with band energies, 2 runs (12 atoms, 162 k-points, spin-polarised): 2.9 min (bands at 15 k-points) and 3.0 min (bands at 101 k-points) on 16 vCPUs (AMD EPYC).", "r²SCAN single point with band energies (12 atoms, 48 k-points, bands at 17 k-points, spin-polarised): 12 min on 4 vCPUs (Intel Xeon).", "r²SCAN+SOC single point with band energies, 2 runs (12 atoms, 48 k-points): 99 s (bands at 17 k-points) and 5.0 min (with a search for the band edges over many further k-points) on 16 vCPUs (AMD EPYC).", "r²SCAN+SOC single point with band energies, 2 runs (12 atoms, 48 k-points): 20 min (bands at 17 k-points) and 76 min (with a search for the band edges over many further k-points) on 4 vCPUs (Intel Xeon).", "Together these used 44 vCPU-hours."]}}